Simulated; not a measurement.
{"formula": "NaBaPuCl6", "space_group": "P-31c", "property": "orbital make-up of the electronic states", "method": {"name": "r²SCAN+U (U = 1 eV on Pu), with Löwdin's projections of the states", "program": "dft", "known_error": "We haven't tested it with a U on an f shell, and without a U another choice of orbitals often changes a share by 10 to 60% of itself, and typically moves a centre by 0.1 eV, or by 0.3 for an early metal's d and 0.7 for a metal's p."}, "notes": ["The DFT code projects the states on free atoms' orbitals, made orthogonal by Löwdin's method, and our own script averages over energy, so counts and shares are approximate.", "A shell's centre is the mean energy of the middle 80% of its filled states, over all its element's atoms, and its marks are the means around their 10% and 90% points. Its count includes its share of the bonds, so a formally empty shell has one too.", "Energies are from the valence-band top, and states are counted down to −12 eV, or −17 for Ba 5p, Pu 6d and Cl 3p. A shell may have gaps between its marks, so its centre is a mean and needn't be a level. Weight in a distant band can pull a mark far out, and the centre too.", "The U lowers the filled states of the shell that it acts on and raises the empty ones, so these figures depend on its size.", "In reality the 5f states of Pu are much changed by spin–orbit coupling and by correlation, which are left out, so their figures are only a rough guide.", "The shares of the highest filled and the lowest empty state are means over any states that are degenerate with them. Those within 0.3 eV can differ, since a flatter band nearby can outweigh that state.", "The rest of the states lies in shells that aren't named, such as most elements' outer s, or in no orbital, as between the atoms. Most metals' empty p shells aren't projected on, so their neighbours' counts and shares take in part of that weight.", "The empty d shell of Ba is projected on for the shares, and not for the counts.", "The d shells of Ba and Pu are wide enough to take in part of the neighbours' states, so their weight in the filled states can be too high.", "These states are calculated without spin–orbit coupling, which would split Ba 5p.", "The remaining notes are on the crystal's structure and ground state.", "With spin–orbit coupling a gap in r²SCAN+U is usually too narrow, so it needn't be nearer the real one than the gap without.", "r²SCAN+U can choose the wrong magnetic order, or give one to a crystal that really has none."], "caution": "The crystal's structure or ground state is in some doubt; see the notes after the results.", "structure": {"cell": {"a": 7.127, "c": 13.211}, "sites": [["Na", "2c", "1/3", "2/3", 0.25], ["Ba", "2b", 0, 0, 0], ["Pu", "2d", "2/3", "1/3", 0.25], ["Cl", "12i", 0.0059, 0.3587, 0.6339]], "relaxed_in": "r²SCAN+U (U = 1 eV on Pu)", "starting_structure": "a calculated one from the Alexandria database"}, "values": {"filled_shells": {"Ba 5p": {"electrons_per_atom": 6.0, "centre_eV": -12.18, "lower_mark_eV": -12.7, "upper_mark_eV": -12.2}, "Pu 6d": {"electrons_per_atom": 1.8, "centre_eV": null, "lower_mark_eV": null, "upper_mark_eV": -2.6}, "Pu 5f": {"electrons_per_atom": 5.2, "centre_eV": -0.54, "lower_mark_eV": -2.3, "upper_mark_eV": 0.0}, "Cl 3p": {"electrons_per_atom": 5.6, "centre_eV": -2.66, "lower_mark_eV": -3.5, "upper_mark_eV": -2.0}}, "shares_within_0.3_eV_of_the_valence_band_top_percent": {"Pu 5f": 93, "Cl 3p": 6, "the rest": 1}, "shares_within_0.3_eV_of_the_conduction_band_bottom_percent": {"Pu 5f": 92, "Cl 3p": 5, "Ba 5d": 1, "the rest": 2}, "shares_of_the_highest_filled_state_percent": {"Pu 5f": 99, "Cl 3p": 1}, "shares_of_the_lowest_empty_state_percent": {"Pu 5f": 93, "Cl 3p": 5, "Ba 5d": 1, "the rest": 2}, "other_spins_edge_below_the_valence_band_top_eV": 1.87, "other_spins_edge_above_the_conduction_band_bottom_eV": 1.65, "top_and_bottom_have_opposite_spins": false}, "ground_state": {"method": "r²SCAN+U", "program": "dft", "energy_above_hull_meV_per_atom": 41, "magnetic_order": "ferromagnetic", "kind_of_order_is_decided_in_this_method": false}, "notes_on_the_results": {"notes": ["Part of Pu 6d lies far down, among the s bands, which pull its lower mark down to −14.9 eV, and can pull its centre too, which comes out at −5.81 eV, so neither is given as a value.", "The highest energy at which Ba 5p holds most of the states is −12.14 eV, and the next band begins 8.20 eV above that.", "The remaining notes are on the crystal's structure and ground state.", "The ground state's moments on plutonium are the spins alone, without the orbital moments that spin–orbit coupling brings. The real moments on plutonium, and their order, may be quite different, or they may vanish.", "The magnetic order is undecided, since the lowest states are too close to rank with confidence. The spins lie 7.1 Å or more apart and hardly couple, so they would be paramagnetic at all but the lowest temperatures.", "An order of the f orbitals strains the crystal by up to 0.5% and shifts atoms by up to 0.01 Å, which is averaged out in the structure that is given.", "The electrons with a U may settle in several states, and this is the lowest that a search found in this cell."]}, "run_times": {"this_property": ["r²SCAN+U single point with density of states, 2 runs (18 atoms, 48 k-points, 405-point k-mesh for the density of states, spin-polarised): 2.2 to 3.1 min each on 16 vCPUs (Intel Xeon).", "Of these, the runs added for the analysis of the shells (methods run: r²SCAN+U) used 35 vCPU-minutes.", "Of these, the runs added for the analysis of the band edges (methods run: r²SCAN+U) used 50 vCPU-minutes.", "A calculation may also rest on runs that weren't added for it."]}}